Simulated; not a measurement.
{"formula": "Bi2Si2O7", "space_group": "C2/m", "property": "infrared spectrum", "method": {"name": "r²SCAN, from the harmonic vibrations at Γ and the Born charges", "program": "dft", "known_error": "In our tests of r²SCAN on 200 measured infrared and Raman lines of 41 crystals, half of the frequencies were within 1.6% and nine in ten within 7%, soft ones worst, but no intensity was compared with a measurement."}, "notes": ["By symmetry, the optical modes are 8Ag + 7Bg, seen in Raman spectra alone; and 6Au + 9Bu, seen in infrared spectra alone.", "Only a few kinds of bond are examined in naming a mode's motion, so it may also stretch others.", "The lines are at their harmonic, transverse frequencies. Stability away from Γ wasn't calculated. Intensities are areas, averaged over directions and for a mole of the formula as it's written. A relative one has the largest as 100, and is null where symmetry forbids the line. Brackets give the direction of the field that is absorbed. Only the main shares of the kinetic energy are given.", "The values leave out spin–orbit coupling.", "The remaining notes are on the crystal's structure and ground state.", "With spin–orbit coupling a gap in r²SCAN is usually too narrow, so it needn't be nearer the real one than the gap without."], "caution": "Some of these results are doubtful; see the notes after them.", "values": {"infrared_active_lines": 15, "strongest_line_cm-1": 834, "its_intensity_km_per_mol": 2528, "total_intensity_km_per_mol": 11799, "highest_polar_longitudinal_frequency_cm-1": 1107, "lines": [{"frequency_cm-1": 59, "symmetry": "Bg", "relative_intensity": null, "raman_active": true, "kinetic_energy": "Bi 95%"}, {"frequency_cm-1": 122, "symmetry": "Au (∥ b)", "relative_intensity": 0, "raman_active": false, "kinetic_energy": "O 89%", "motion": "bends Si₂O₇ groups"}, {"frequency_cm-1": 125, "symmetry": "Ag", "relative_intensity": null, "raman_active": true, "kinetic_energy": "Bi 91%"}, {"frequency_cm-1": 125, "symmetry": "Bg", "relative_intensity": null, "raman_active": true, "kinetic_energy": "Bi 89%"}, {"frequency_cm-1": 131, "symmetry": "Bu (⊥ b)", "relative_intensity": 32, "raman_active": false, "kinetic_energy": "O 60%, Si 20%, Bi 20%", "motion": "stretches Bi–O"}, {"frequency_cm-1": 152, "symmetry": "Bu (⊥ b)", "relative_intensity": 8, "raman_active": false, "kinetic_energy": "O 84%", "motion": "bends Si₂O₇ groups"}, {"frequency_cm-1": 161, "symmetry": "Bg", "relative_intensity": null, "raman_active": true, "kinetic_energy": "O 77%", "motion": "turns Si₂O₇ groups"}, {"frequency_cm-1": 172, "symmetry": "Ag", "relative_intensity": null, "raman_active": true, "kinetic_energy": "O 83%", "motion": "turns Si₂O₇ groups"}, {"frequency_cm-1": 176, "symmetry": "Au (∥ b)", "relative_intensity": 36, "raman_active": false, "kinetic_energy": "O 67%, Bi 19%", "motion": "stretches Bi–O"}, {"frequency_cm-1": 186, "symmetry": "Bu (⊥ b)", "relative_intensity": 23, "raman_active": false, "kinetic_energy": "O 65%, Bi 26%", "motion": "shifts Si₂O₇ groups"}, {"frequency_cm-1": 196, "symmetry": "Bg", "relative_intensity": null, "raman_active": true, "kinetic_energy": "O 91%", "motion": "turns Si₂O₇ groups"}, {"frequency_cm-1": 203, "symmetry": "Au (∥ b)", "relative_intensity": 8, "raman_active": false, "kinetic_energy": "O 98%", "motion": "bends Si₂O₇ groups"}, {"frequency_cm-1": 329, "symmetry": "Ag", "relative_intensity": null, "raman_active": true, "kinetic_energy": "O 91%", "motion": "bends Si₂O₇ groups"}, {"frequency_cm-1": 353, "symmetry": "Bu (⊥ b)", "relative_intensity": 0, "raman_active": false, "kinetic_energy": "O 95%", "motion": "bends Si₂O₇ groups"}, {"frequency_cm-1": 369, "symmetry": "Bg", "relative_intensity": null, "raman_active": true, "kinetic_energy": "O 91%", "motion": "bends Si₂O₇ groups"}, {"frequency_cm-1": 377, "symmetry": "Ag", "relative_intensity": null, "raman_active": true, "kinetic_energy": "O 91%", "motion": "bends Si₂O₇ groups"}, {"frequency_cm-1": 432, "symmetry": "Bu (⊥ b)", "relative_intensity": 38, "raman_active": false, "kinetic_energy": "O 61%, Si 38%", "motion": "bends Si₂O₇ groups"}, {"frequency_cm-1": 449, "symmetry": "Ag", "relative_intensity": null, "raman_active": true, "kinetic_energy": "O 55%, Si 44%", "motion": "bends Si₂O₇ groups"}, {"frequency_cm-1": 465, "symmetry": "Bu (⊥ b)", "relative_intensity": 17, "raman_active": false, "kinetic_energy": "O 64%, Si 34%", "motion": "bends Si₂O₇ groups"}, {"frequency_cm-1": 487, "symmetry": "Au (∥ b)", "relative_intensity": 8, "raman_active": false, "kinetic_energy": "O 80%, Si 20%", "motion": "bends Si₂O₇ groups"}, {"frequency_cm-1": 494, "symmetry": "Bg", "relative_intensity": null, "raman_active": true, "kinetic_energy": "O 81%, Si 18%", "motion": "bends Si₂O₇ groups"}, {"frequency_cm-1": 519, "symmetry": "Au (∥ b)", "relative_intensity": 14, "raman_active": false, "kinetic_energy": "O 91%", "motion": "bends Si₂O₇ groups"}, {"frequency_cm-1": 635, "symmetry": "Ag", "relative_intensity": null, "raman_active": true, "kinetic_energy": "Si 62%, O 37%", "motion": "stretches Si–O symmetrically"}, {"frequency_cm-1": 827, "symmetry": "Bu (⊥ b)", "relative_intensity": 55, "raman_active": false, "kinetic_energy": "O 78%, Si 22%", "motion": "stretches Si–O"}, {"frequency_cm-1": 834, "symmetry": "Bu (⊥ b)", "relative_intensity": 100, "raman_active": false, "kinetic_energy": "O 66%, Si 34%", "motion": "stretches Si–O"}, {"frequency_cm-1": 857, "symmetry": "Ag", "relative_intensity": null, "raman_active": true, "kinetic_energy": "O 61%, Si 39%", "motion": "stretches Si–O antisymmetrically"}, {"frequency_cm-1": 879, "symmetry": "Bg", "relative_intensity": null, "raman_active": true, "kinetic_energy": "O 51%, Si 49%", "motion": "stretches Si–O antisymmetrically"}, {"frequency_cm-1": 896, "symmetry": "Au (∥ b)", "relative_intensity": 84, "raman_active": false, "kinetic_energy": "O 57%, Si 43%", "motion": "stretches Si–O antisymmetrically"}, {"frequency_cm-1": 919, "symmetry": "Ag", "relative_intensity": null, "raman_active": true, "kinetic_energy": "O 76%, Si 24%", "motion": "stretches Si–O symmetrically"}, {"frequency_cm-1": 1050, "symmetry": "Bu (⊥ b)", "relative_intensity": 43, "raman_active": false, "kinetic_energy": "O 87%", "motion": "stretches Si–O antisymmetrically"}]}, "structure": {"cell": {"a": 7.093, "b": 9.271, "c": 4.714, "beta": 99.98}, "sites": [["Bi", "4g", 0, 0.306, 0], ["Si", "4i", 0.2185, 0, 0.4285], ["O", "2c", 0, 0, 0.5], ["O", "4i", 0.3692, 0, 0.7355], ["O", "8j", 0.2503, 0.1455, 0.251]], "relaxed_in": "r²SCAN", "starting_structure": "a calculated one, made by putting other elements into a structure from the Materials Project or the Crystallography Open Database and relaxing it with the learned potential PET-OMat"}, "ground_state": {"method": "r²SCAN", "program": "dft", "energy_above_hull_meV_per_atom": 53, "magnetic_order": "none"}, "notes_on_the_results": {"notes": ["The second strongest line, at 896 cm⁻¹, is 84% as strong as the strongest, so a small error could make them change places.", "The Born charges, as means over directions and each element's atoms, are 4.43 for Bi, 3.76 for Si and −2.34 for O. A line's dipole needn't follow from the mean Born charges, since their principal values run from 3.38 to 5.31 for Bi and from −4.09 to −1.05 for O.", "The remaining notes are on the crystal's structure and ground state.", "Without spin–orbit coupling, a wide gap in r²SCAN of an oxide of Bi is typically within about 10% of the measured edge of absorption."]}, "run_times": {"this_property": ["r²SCAN DFPT Γ-point phonons, permittivity and Born charges with their ground state (11 atoms, 96 k-points, further k-points of its own for the field's response): 25 s on 16 vCPUs (AMD EPYC)."]}}